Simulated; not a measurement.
{"formula": "Cs2TcOF5", "space_group": "I4mm", "property": "relaxed structure and formation energy", "method": {"name": "r²SCAN", "program": "dft", "known_error": "On oxides and halides in our tests, it missed measured formation enthalpies by 0.07 eV per atom and volumes by 1% on average. Its competing phases and elements may have used any of our builds. Put on one zero, their energies agreed within 0.13 meV per atom in nine of ten, but about one magnetic run in fifty ended in another state."}, "notes": ["A learned potential took the relaxation's first steps, and DFT finished it. No distortion of lower symmetry was looked for, except any that an order of spins or orbitals brings, so the crystal may be unstable against one.", "The hull is built from a list of measured and predicted phases of these elements, in the same method. Most of those were relaxed by a learned potential and then loosely by DFT, which in a few left the potential's cell as it was.", "In our tests the cohesive energies of 22 transition metals missed by 0.4 eV per atom on average, and a compound carries its elements' errors in proportion.", "The density takes Tc's mass number as 98.", "A label such as F1 counts that element's sites, in the structure's order.", "The formation energy is relative to bcc Cs, hcp Tc, O₂ molecules and F₂ molecules.", "Our list of phases has no other structure of this formula, so none was compared.", "Technetium has no stable isotope, so this crystal is radioactive.", "r²SCAN can choose the wrong magnetic order, or give one to a crystal that really has none."], "caution": "Some of these results are doubtful; see the notes after them.", "structure": {"cell": {"a": 6.387, "c": 9.234}, "sites": [["Cs", "4b", 0, 0.5, 0], ["Tc", "2a", 0, 0, 0.2418], ["O", "2a", 0, 0, 0.0542], ["F", "2a", 0, 0, 0.4598], ["F", "8c", 0.2139, 0.2139, 0.2574]], "relaxed_in": "r²SCAN", "before_relaxation": {"source": "a calculated one from the Alexandria database", "space_group": "I4mm", "cell": {"a": 6.741, "c": 8.666}, "sites": [["Cs", "4b", 0, 0.5, 0], ["Tc", "2a", 0, 0, 0.2342], ["O", "2a", 0, 0, 0.0395], ["F", "2a", 0, 0, 0.4615], ["F", "8c", 0.2096, 0.2096, 0.2581]]}}, "values": {"formation_energy_eV_per_atom": -2.639, "energy_above_hull_meV_per_atom": 45, "cohesive_energy_eV_per_atom": 4.29, "band_gap_eV": 0.46, "gap_is_direct": false, "least_direct_gap_eV": 0.54, "density_g_per_cm3": 4.19, "volume_Å3_per_atom": 20.93, "magnetic_order": "ferromagnetic", "kind_of_order_is_decided_in_this_method": false, "net_moment_μB_per_formula_unit": 2.0, "dimensions_of_bonding": 3, "is_polar": true, "nearest_neighbours_Å": {"Tc–O": 1.73, "Tc–F": 1.94, "Cs–F": 3.2}, "neighbours": {"Cs": "10 F (4 at 3.20, 2 at 3.21 and 4 at 3.29 Å) and 2 O at 3.23 Å [distorted CsF₁₀O₂ cuboctahedron]", "Tc": "1 O at 1.73 Å and 5 F (4 at 1.94 and 1 at 2.01 Å) [TcOF₅ octahedron, uneven bonds, angles 86 to 94°]", "O": "1 Tc at 1.73 Å and 4 Cs at 3.23 Å", "F1": "1 Tc at 2.01 Å and 4 Cs at 3.21 Å", "F2": "1 Tc at 1.94 Å and 4 Cs (2 at 3.20 and 2 at 3.29 Å)"}, "shortest_distances_of_other_pairs_Å": {"Cs–Tc": 3.9}, "lowest_mixture_of_other_formulas": [{"formula": "Cs2TcF6", "space_group": "P-3m1", "share_of_atoms": 0.8, "formation_energy_eV_per_atom": -2.886, "structure_is_from": "the Materials Project"}, {"formula": "CsTcO4", "space_group": "Pnma", "share_of_atoms": 0.133, "formation_energy_eV_per_atom": -1.86, "structure_is_from": "the Materials Project"}, {"formula": "CsF", "space_group": "Fm-3m", "share_of_atoms": 0.044, "formation_energy_eV_per_atom": -2.856, "structure_is_from": "the Materials Project"}, {"formula": "O2", "space_group": "C2/m", "share_of_atoms": 0.022, "formation_energy_eV_per_atom": -0.028, "structure_is_from": "the Materials Project"}], "energy_above_that_mixture_meV_per_atom": 45}, "notes_on_the_results": {"notes": ["Another state ties with parallel spins, which are shown by convention.", "The lowest orders that were compared lie within 1 meV per magnetic atom of each other, so in this method the crystal would order only below about 10 K, if at all, unless other pairs of spins couple more strongly.", "The magnetic order is undecided, since the lowest states are too close to rank with confidence.", "The gap depends on the order: in r²SCAN and on the same k-points, another state, with opposed spins and no net moment, has a gap that is 0.06 eV wider.", "A distortion to a lower symmetry strains the crystal by up to 2.9% and shifts atoms by up to 0.07 Å, which is averaged out in the structure that is given.", "The band gap is indirect, from the zone-boundary point k = (0, 0, 1) to the zone-boundary point k = (0.5, 0.5, 0). Both edges of the gap belong to the majority spin. The least direct gap within one spin lies at the zone-boundary point k = (0.5, 0.5, 0). Here k is in the reciprocal axes of the conventional cell.", "Without a U, the gap in r²SCAN of a compound with moments on an open d shell can be several times too narrow."]}, "run_times": {"relaxation_and_ground_state": ["The learned potential PET-MAD, first guess at the structure, which DFT may not use (9 atoms): 14 s on 4 vCPUs (AMD EPYC).", "r²SCAN single point, 7 runs (spin-polarised): from 15 s (9 atoms, 128 k-points, light settings) to 64 s (9 atoms, 8×8×8 k-mesh) on 4 vCPUs (Intel Xeon), summing to 4.2 min.", "r²SCAN relaxation, 3 runs (spin-polarised): from 19 s (9 atoms, 192 k-points, 5 steps) to 3.2 min (36 atoms, 32 k-points, 6 steps) on 16 vCPUs (Intel Xeon), summing to 4.0 min.", "r²SCAN relaxation, 2 runs (9 atoms): 12 s (5×5×5 k-mesh, 2 steps) and 33 s (200 k-points, 7 steps) on 4 vCPUs (Intel Xeon).", "r²SCAN relaxation, 2 runs (9 atoms, spin-polarised): 23 s (200 k-points, 2 steps) and 87 s (192 k-points, 8 steps) on 16 vCPUs (Intel Xeon).", "r²SCAN single point, 10 runs: from 11 s (9 atoms, 5×5×5 k-mesh, light settings) to 44 s (9 atoms, 6×6×6 k-mesh, spin-polarised) on 4 vCPUs (Intel Xeon), summing to 3.1 min.", "r²SCAN single point, 4 runs (spin-polarised): from 11 s (18 atoms, 64 k-points, light settings) to 2.1 min (36 atoms, 64 k-points, light settings) on 16 vCPUs (Intel Xeon), summing to 4.5 min.", "r²SCAN single point with band energies (9 atoms, 6×6×6 k-mesh, bands at 110 k-points, spin-polarised): 27 s on 16 vCPUs (Intel Xeon).", "r²SCAN single point with band energies (9 atoms, 6×6×6 k-mesh, bands at 13 k-points, spin-polarised): 46 s on 4 vCPUs (Intel Xeon).", "Together these used 3.5 vCPU-hours."]}}